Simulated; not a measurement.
{"formula": "C5H15NO7P2", "space_group": "P-1", "property": "refractive index and optical absorption", "method": {"name": "r²SCAN+rVV10 by independent particles, moved to HSE06's gap, without excitons, local fields, phonons or spin–orbit coupling", "program": "dft", "known_error": "In our tests on three crystals of molecules or rare-gas atoms the refractive index was 6 to 9% too high, partly because their relaxed cells are denser than the measured ones."}, "notes": ["The onsets rest on HSE06's gap, which is too narrow in such crystals, and leave out excitons, which lower a real edge and so take back much of that error, or reverse it. In our two tests, that gap lay 0.3 and 0.4 eV above the measured edge of absorption.", "The remaining notes are on the crystal's structure and ground state.", "In a crystal of molecules, the gap in r²SCAN+rVV10 was typically 35 to 45% narrower than by G₀W₀ in our tests."], "structure": {"cell": {"a": 7.049, "b": 7.522, "c": 9.993, "alpha": 98.94, "beta": 98.02, "gamma": 100.46}, "sites": [["C", "2i", 0.0367, 0.3611, 0.1737], ["C", "2i", 0.0625, 0.1392, 0.3451], ["C", "2i", 0.2401, 0.1075, 0.4384], ["C", "2i", 0.3619, 0.2985, 0.2855], ["C", "2i", 0.4127, 0.1502, 0.3622], ["H", "2i", -0.0161, 0.2322, 0.3977], ["H", "2i", 0.0404, 0.9874, 0.7038], ["H", "2i", 0.0692, 0.798, 0.133], ["H", "2i", 0.1308, 0.4271, 0.1089], ["H", "2i", 0.1389, 0.1208, 0.1515], ["H", "2i", 0.186, 0.5524, 0.5565], ["H", "2i", 0.2161, 0.9664, 0.4563], ["H", "2i", 0.2465, 0.2828, 0.886], ["H", "2i", 0.2664, 0.2011, 0.5373], ["H", "2i", 0.3141, 0.048, 0.9046], ["H", "2i", 0.3777, 0.4302, 0.3533], ["H", "2i", 0.4352, 0.3157, 0.1984], ["H", "2i", 0.4226, 0.0293, 0.2892], ["H", "2i", 0.4645, 0.2972, 0.9668], ["H", "2i", 0.4476, 0.8024, 0.5683], ["P", "2i", 0.0037, 0.4481, 0.6998], ["P", "2i", 0.1916, 0.7599, 0.9426], ["O", "2i", 0.0367, 0.3004, 0.7814], ["O", "2i", 0.1259, 0.8778, 0.0654], ["O", "2i", 0.1661, 0.6035, 0.4173], ["O", "2i", 0.2018, 0.5193, 0.6522], ["O", "2i", 0.3019, 0.8995, 0.8688], ["O", "2i", 0.2977, 0.6189, 0.9861], ["O", "2i", 0.3274, 0.2259, 0.9483], ["N", "2i", 0.1446, 0.2273, 0.2319]], "relaxed_in": "r²SCAN+rVV10", "starting_structure": "a measured one from the Crystallography Open Database"}, "values": {"refractive_index_at_long_wavelengths": 1.58, "electronic_permittivity": 2.49, "refractive_index_at_589_nm": 1.59, "refractive_index_at_589_nm_by_polarisation": {"at 43° from c": 1.57, "at 53° from a": 1.58, "at 41° from b": 1.61}, "birefringence_at_long_wavelengths": 0.039, "birefringence_at_589_nm": 0.04, "abbe_number": 76, "onset_of_direct_absorption_at_1_per_μm_eV": 8.02, "onset_above_band_gap_eV": 0.24, "onset_of_direct_absorption_at_10_per_μm_eV": 8.56, "direct_absorption_at_589_nm_per_μm": 0, "efficiency_of_an_ideal_solar_cell_0.5_μm_thick_by_direct_absorption_percent": 0.0}, "ground_state": {"method": "r²SCAN+rVV10", "program": "dft", "energy_above_hull_meV_per_atom": 106, "magnetic_order": "none"}, "notes_on_the_results": {"notes": ["Every transition is moved up by 1.21 eV, which makes the least direct gap 7.90 eV, as in HSE06. The band gap in HSE06 is 7.78 eV, and without phonons nothing is absorbed between the two.", "The transition across r²SCAN+rVV10's least direct gap, at Γ, is forbidden or nearly so: its Kane energy 2|p|²/m is under 0.01 eV. The first transition at that point whose mean Kane energy is 1 eV or more lies 0.89 eV higher.", "Some polarisation reaches 1 per μm at 7.98 eV, and at 8.27 eV all of them do, a spread of 0.29 eV. The first polarisation lies at 49° from c and the last at 42° from b, 83° apart."]}, "run_times": {"this_property": ["HSE06 single point with band energies (60 atoms, 12 k-points, bands at 8 k-points): 51 s on 16 vCPUs (Intel Xeon).", "r²SCAN+rVV10 single point with independent-particle optics (60 atoms, 40 k-points, 239 bands, k·p interpolation between the k-points): 91 s on 16 vCPUs (Intel Xeon).", "r²SCAN+rVV10 single point with independent-particle optics (60 atoms, 40 k-points, 1 k-point for the optics, 105 empty bands): 45 s on 16 vCPUs (Intel Xeon).", "Together these used 50 vCPU-minutes."]}}